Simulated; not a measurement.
{"title": "A matched pair for the selective deposition of HfO₂: HfI₄, with aniline as the inhibitor, on W(110) and on SiO₂", "precursor": "HfI₄ [hafnium tetraiodide]", "inhibitor": "aniline", "co-reactant": "H₂O [water]", "series": ["Selective deposition: each precursor, after aniline, on two surfaces. The first is bare W(110), and the second is amorphous SiO₂ with 4.1 OH per nm²", "Selective deposition: HfI₄ [hafnium tetraiodide], after each inhibitor, on two surfaces. The first is bare W(110), and the second is amorphous SiO₂ with 4.1 OH per nm²"], "method": "Plane-wave PAW DFT, on periodic slabs. Learned potentials quenched any glass and proposed the poses and paths, and r²SCAN+rVV10 refined the lowest, so it gives the structures, bond lengths and charges. The other functionals' energies are single points on those structures, with hybrids only where the slab has a gap. A lower pose or path may exist, and only a few sorts of first reaction were searched. On a layer those were up to three sorts at what is left of the surface, and one attack on the inhibitor.", "known_errors": "Such calculations failed our test of whether they predict a measured selectivity. A kinetic rule, which we fixed beforehand, turned their energies into a call of growth on one surface, on the other, or with no selectivity. It was right for 22 of 50 published cases (44%), where always saying “no selectivity” is right for 25. Of the 25 selective cases it got 6 and had 3 backwards, and it called 9 of the other 25 selective. Where all the functionals agreed it was right for 19 of 38. On 24 further cases it got 11, as does that same guess. This tests the slabs, the energies and that rule together, and says nothing of any one energy's accuracy. The simpler comparisons of rates that are given here weren't tested themselves, and neither they nor the methods' agreement should be read as a forecast of whether or where a film grows. Each surface is one small, ideal patch, which is taken to stay as it is. A rate is that of the most reactive site that was found, however scarce, so a face with few such sites can seem as reactive as one with many. Steps, grain boundaries, dirt, later reactions, the precursor's decomposition in the gas and the growth of nuclei are left out, so a ratio of first steps' rates isn't a film's selectivity. This method's transition states missed our check against measurements: r²SCAN+rVV10 put 18 of 19, mostly of small molecules on silicon and metals, lower against the gas than experiments do, and was off by 0.38 eV on average (76% of their mean size, or 3.7 decades in a rate at 250 °C), and rev-vdW-DF2 by 0.30 eV (59%). A second check judged r²SCAN+rVV10's mean errors by pass marks that we fixed beforehand. Its measurements are mostly of small molecules, and its desorptions mostly of weakly bound ones, near 200 K. The 55 free-energy barriers to desorption from metals were 22% off, mostly too high, which passes, but is no better than guessing one value for all (rev-vdW-DF2 was 30% off, mostly too low, and misses). Without Au and Ag r²SCAN+rVV10's error is 32%, which would miss. The 31 on bare oxides and graphite were 18% off, which passes (rev-vdW-DF2 was 29% off, and misses). The 20 prefactors of desorption were 1.5 decades off, mostly too high, which only just passes, but is no better than guessing one value for all. The 16 free-energy barriers to a first reaction on metals were 26% off, mostly too low, which misses (rev-vdW-DF2 was 26% off, mostly too low, and misses). The 14 free-energy barriers to a layer's decomposition on metals were 51% off, mostly too high, which misses, and is no better than guessing one value for all (rev-vdW-DF2 was 50% off, and misses). The worst was four times too high, in a perfect layer that left its fragments no free site, and 3 more layers gave no value. The 10 chances that a precursor reacts at a collision were 4.2 decades off, too high in 8, which misses, and is no better than guessing one value for all (rev-vdW-DF2 was 4.0 decades off, too high in 8, and misses). About half of those references are our estimates from the dose that saturates a face, whereas the calculation is for its best site. The 12 chances that H₂ or CH₄ reacts at a collision with a metal were 1.6 decades off, too high in 12, which passes (rev-vdW-DF2 was 1.0 decades off, too high in 10, and passes). The 43 full layers' densities were 27% off, which misses. On metals the outcome was right for 42 of 43 molecules that react on heating, and 18 of 27 that leave whole, which misses. Another 5 of its slowest cases hadn't ended. No rate was checked for a precursor of Mo, Ru or Hf, on a native oxide, or for any precursor on a layer. The SiO₂ slab isn't in its lowest form. The values here count from the slab as it was prepared, unless they say otherwise.", "definitions": "Energies are electronic ones, in eV, with no zero-point term. A binding energy, a top and a reaction energy count from the surface and the molecule apart, and are negative where they lie lower. A reaction's top is its highest saddle, or what stands in for one, and its products may lie higher still. Its barrier is that top above the whole molecule's bound state, as it's given. No barrier was searched between that state and the gas or a path's start, so the desorption barrier is taken as the binding's size. A reaction's values are those of the site where its path was followed, and its product may lie lower at another. A table of the fastest reaction's rates takes each method's own fastest at each temperature. But on a layer each reaction's way in from the gas was followed too, and gives the top where it's the harder step. A layer's loss counts from the intact layer, with any co-reactant apart. It's that of one of the better-held molecules, so a weaker one may go sooner, and the last ones later. A method that has no value for it is given r²SCAN+rVV10's in the fates. Those and the uptakes are a freshly dosed layer's, before any co-reactant. A star marks what is bound to the surface, and ·H a molecule or ligand that has taken up a hydrogen.", "rates": {"about": "Rates are by transition-state theory, from each named method's energies on r²SCAN+rVV10's structures, with a value for each temperature. The spread is the range of the methods' logarithms. rev-vdW-DF2 and optB88-vdW are close kin, so their agreement shows little. Gases are ideal, with their translation, rigid rotation, symmetry number and spin. Calculated vibrations are r²SCAN+rVV10's harmonic ones, of the whole molecule and of the surface's light atoms that it engages. A small imaginary one counts as real, and any under 50 cm⁻¹ is raised to that. Vibrations from the clean face are r²SCAN+rVV10's harmonic ones for the same sort of state without the inhibitor, so they leave out any entropy that crowding takes. Estimated vibrations come from a rule of ours, which turns a gas's rigid motions into soft vibrations and is fitted to calculated ones, so their prefactors are only typical ones. On 919 calculated states, most of them outside that fit, it misses the free energy's thermal part by 12% on average (about 13-fold in a rate at 280 °C), and by far more with bulky ligands, so it's shifted to match a like calculated state where there is one. Every site is taken to cover 0.2 nm², to match the calculated one, to ignore its neighbours and to trap each molecule that strikes it while it's empty. Desorption follows from that by detailed balance. “At once” marks a constant over kT/h, about 10¹³ s⁻¹, where this theory fails and no spread is given. A reaction's rate is how fast an unreacted site is converted for good, if that were its only reaction. A product can fall back until its by-product leaves, or until a further step uses it up, which is assumed to take a second. Only the time that a site spends unreacted is counted, so a rate can exceed that step's. A layer's group that leaves as a molecule counts as lost only once it's in the gas. An H atom that splits off an arriving molecule on a metal is assumed not to return. The rate includes the wait for a molecule, so it can't exceed the collisions, and methods that all reach that limit may still differ on the barrier. Tunnelling, other conformers and a weakly bound molecule's free gliding are left out, so the spread isn't the whole error. These are single steps on an ideal face, and not rates of growth.", "celsius": [150, 250, 350], "pressures_Pa": {"precursor": 10, "inhibitor": 100, "co-reactant": 100}}, "surfaces": {"W(110)": {"is": "bare W(110)", "work_function_eV": {"r²SCAN+rVV10": 4.99}}, "SiO₂": {"is": "amorphous SiO₂ with 4.1 OH per nm²", "note": "This is one patch of 1.5 nm² of one glass, whose sites differ from each other and from other patches'. It has strained small rings, and hollows about 5 Å deep.", "its_form_here": "These are the values of another form of the surface, 0.02 eV below the prepared one in r²SCAN+rVV10, to which it relaxed once a molecule was taken off.", "slab's_band_edges_from_the_vacuum_eV": {"r²SCAN+rVV10": {"highest_filled": -7.92, "lowest_empty": -1.74}, "HSE06-D3(BJ)": {"highest_filled": -8.86, "lowest_empty": -1.55}}}}, "precursor_on_the_clean_surfaces": {"W(110)": {"cell": "1.13 nm², 64 atoms before the gas, 3×3 k-points and 510 eV", "whole_molecule": {"held_by": "4 bonds between its Hf and the face's W and 8 bonds between its I and the face's W", "shortest_distances_Å": {"its Hf to the face's W": 2.75, "its I to the face's W": 2.88}, "its_most_stretched_bond": "Hf–I, by 20%", "bader_charge_of_the_bound_molecule_e": -0.61, "binding_energy_eV": {"r²SCAN+rVV10": -5.53, "rev-vdW-DF2": -4.93, "optB88-vdW": -4.64, "spread": "0.89 eV (16%)"}, "vibrations": "calculated", "desorption": {"log10_prefactor_per_second_at_250_C": 18.0, "log10_rate_constant_per_second": {"r²SCAN+rVV10": [-46.6, -34.3, -25.9], "rev-vdW-DF2": [-39.4, -28.4, -21.0], "optB88-vdW": [-36.0, -25.7, -18.7], "spread": [10.6, 8.6, 7.2]}}}, "fastest_reaction_by_r²SCAN+rVV10_at_250_C": {"equation": "HfI₄ → HfI₃* + I*", "doubts": ["Some of these results are doubtful; see the notes after them."], "sort": "scission of its Hf–I bond", "lengths_at_its_top_Å": {"Hf–I, parting": 4.06}, "bader_charge_of_the_gas's_atoms_at_its_end_e": -0.66, "reaction_energy_eV": {"r²SCAN+rVV10": -5.5, "rev-vdW-DF2": -4.94, "optB88-vdW": -4.68, "spread": "0.82 eV (15%)"}, "vibrations": "calculated", "log10_prefactor_per_second_at_250_C": 12.3, "notes_on_the_results": {"doubts": ["By r²SCAN+rVV10 at 250 °C its product mostly falls back, so its rate rests on the assumed further step, and would be higher if that is quicker, as when its parts move apart on the metal or one of them desorbs."]}}}, "SiO₂": {"cell": "1.45 nm², 101 atoms before the gas, 1×1 k-points and 540 eV", "whole_molecule": {"held_by": "2 bonds between its Hf and the face's O and 1 hydrogen bond between its I and the face's H", "shortest_distances_Å": {"its Hf to the face's O": 2.27, "its I to the face's H": 2.64}, "its_most_stretched_bond": "Hf–I, by 6%", "bader_charge_of_the_bound_molecule_e": -0.02, "binding_energy_eV": {"r²SCAN+rVV10": -1.35, "rev-vdW-DF2": -1.09, "optB88-vdW": -1.35, "HSE06-D3(BJ)": -1.64, "ωB97M-V": -1.52, "spread": "0.55 eV (41%)"}, "vibrations": "calculated", "desorption": {"log10_prefactor_per_second_at_250_C": 18.6, "log10_rate_constant_per_second": {"r²SCAN+rVV10": [3.4, 6.3, 8.3], "rev-vdW-DF2": [6.5, 8.8, 10.4], "optB88-vdW": [3.4, 6.3, 8.3], "HSE06-D3(BJ)": [0.0, 3.5, 5.9], "ωB97M-V": [1.4, 4.7, 6.9], "spread": [6.5, 5.3, 4.5]}}}, "fastest_reaction_by_r²SCAN+rVV10_at_250_C": {"equation": "O–H* + HfI₄ → O–HfI₃* + HI", "sort": "exchange of its I with the face's O–H", "lengths_at_its_top_Å": {"O–H, parting": 1.35, "H–I, forming": 1.8, "Hf–O, forming": 2.02}, "reaction_energy_with_the_by_product_in_the_gas_eV": {"r²SCAN+rVV10": -0.58, "rev-vdW-DF2": -0.41, "optB88-vdW": -0.64, "HSE06-D3(BJ)": -0.67, "ωB97M-V": -0.8, "spread": "0.39 eV (67%)"}, "the_same_with_the_product_settled_to_a_lower_form_which_the_rates_do_not_use_eV": {"r²SCAN+rVV10": -0.7, "rev-vdW-DF2": -0.58, "optB88-vdW": -0.75, "HSE06-D3(BJ)": -0.79, "ωB97M-V": -0.87, "spread": "0.29 eV (41%)"}, "desorption_barrier_of_the_by_product_eV": {"r²SCAN+rVV10": 0.32, "rev-vdW-DF2": 0.29, "optB88-vdW": 0.37, "HSE06-D3(BJ)": 0.41, "ωB97M-V": 0.3, "spread": "0.12 eV (38%)"}, "vibrations": "calculated", "log10_prefactor_per_second_at_250_C": 13.8}}}, "inhibitor_on_the_clean_surfaces": {"W(110)": {"cell": "1.13 nm², 64 atoms before the gas, 3×3 k-points and 510 eV", "whole_molecule": {"held_by": "10 bonds between its C and the face's W and 1 bond between its N and the face's W", "shortest_distances_Å": {"its C to the face's W": 2.19, "its N to the face's W": 2.28}, "its_most_stretched_bond": "C–C, by 6%", "bader_charge_of_the_bound_molecule_e": -1.12, "binding_energy_eV": {"r²SCAN+rVV10": -3.68, "rev-vdW-DF2": -3.2, "optB88-vdW": -2.91, "spread": "0.77 eV (21%)"}, "vibrations": "calculated", "desorption": {"log10_prefactor_per_second_at_250_C": 19.5, "log10_rate_constant_per_second": {"r²SCAN+rVV10": [-24.6, -16.1, -10.4], "rev-vdW-DF2": [-18.8, -11.5, -6.5], "optB88-vdW": [-15.3, -8.7, -4.2], "spread": [9.3, 7.4, 6.2]}}}, "fastest_reaction_by_r²SCAN+rVV10_at_250_C": {"equation": "aniline → NHPh* + H*, by N–H scission", "doubts": ["Some of these results are doubtful; see the notes after them."], "sort": "scission of its N–H bond", "lengths_at_its_top_Å": {"N–H, parting": 1.38}, "bader_charge_of_the_gas's_atoms_at_its_end_e": -1.82, "reaction_energy_eV": {"r²SCAN+rVV10": -3.94, "rev-vdW-DF2": -3.4, "optB88-vdW": -3.14, "spread": "0.80 eV (20%)"}, "vibrations": "calculated", "log10_prefactor_per_second_at_250_C": 13.5, "notes_on_the_results": {"doubts": ["By r²SCAN+rVV10 at 250 °C its H could return within a second, so its rate holds only if that H is carried off.", "Its reaction energy is that of a lower form of the product, to which no way was calculated."]}}, "other_reactions": [{"equation": "aniline → C₆H₆N* + H*, by C–H scission", "r²SCAN+rVV10": {"reaction_energy_eV": -3.82}}]}, "SiO₂": {"cell": "1.45 nm², 101 atoms before the gas, 1×1 k-points and 540 eV", "whole_molecule": {"held_by": "1 hydrogen bond between its N and the face's H", "shortest_distances_Å": {"its N to the face's H": 1.73}, "bader_charge_of_the_bound_molecule_e": 0.11, "binding_energy_eV": {"r²SCAN+rVV10": -1.13, "rev-vdW-DF2": -1.03, "optB88-vdW": -1.3, "HSE06-D3(BJ)": -1.16, "ωB97M-V": -1.17, "spread": "0.27 eV (24%)"}, "vibrations": "calculated", "desorption": {"log10_prefactor_per_second_at_250_C": 17.4, "log10_rate_constant_per_second": {"r²SCAN+rVV10": [5.1, 7.5, 9.0], "rev-vdW-DF2": [6.3, 8.5, 9.9], "optB88-vdW": [3.1, 5.8, 7.7], "HSE06-D3(BJ)": [4.7, 7.2, 8.8], "ωB97M-V": [4.7, 7.1, 8.7], "spread": [3.2, 2.7, 2.2]}}}, "fastest_reaction_by_r²SCAN+rVV10_at_250_C": {"equation": "OH* + aniline → NHPh* + H₂O", "doubts": ["Some of these results are doubtful; see the notes after them."], "sort": "condensation of its N–H with the face's O–H group", "lengths_at_its_top_Å": {"N–H, parting": 1.34, "O–H, parting": 1.34, "Si–N, forming": 1.85, "H–O, forming": 1.18}, "desorption_barrier_of_the_by_product_eV": {"r²SCAN+rVV10": 0.5, "rev-vdW-DF2": 0.38, "optB88-vdW": 0.46, "HSE06-D3(BJ)": 0.39, "ωB97M-V": 0.47, "spread": "0.12 eV (24%)"}, "vibrations": "calculated", "log10_prefactor_per_second_at_250_C": 11.8, "notes_on_the_results": {"doubts": ["An approximate top stands in for its transition state, so its rate is rough.", "Its top is a saddle that a separate search of ours found, and wasn't converged again here."]}}, "other_reactions": [{"equation": "aniline → NHPh* + H*, by N–H scission, opening one of the face's Si–O bonds", "r²SCAN+rVV10": {"reaction_energy_eV": -0.46}, "notes_on_the_results": {"doubts": ["At 250 °C its product mostly falls back."]}}]}}, "inhibitor_layers": {"W(110)": {"form": "a layer of C₆H₆N from aniline, held by N–W and C–W bonds (aniline → C₆H₆N* + ½ H₂)", "molecules_in_the_cell": 4, "molecules_per_nm2": 2.7, "height_Å": 3.5, "bonds_to_the_face": {"N–W": {"for_each_molecule": 2.0, "mean_Å": 2.21}, "C–W": {"for_each_molecule": 6.0, "mean_Å": 2.4}}, "share_of_the_face_hidden_from_above": 0.9, "widest_opening_from_above_Å": 1.9, "widest_opening_with_one_missing_Å": 4.2, "energy_of_adding_the_first_eV": {"r²SCAN+rVV10": -3.16, "rev-vdW-DF2": -2.84, "optB88-vdW": -2.62, "spread": "0.54 eV (17%)"}, "loss_by_H₂O": {"equation": "C₆H₆N* + H₂O → aniline + OH*", "doubts": ["Some of these results are doubtful; see the notes after them."], "note": "In r²SCAN+rVV10 its top is crossed far faster than this, and the rate is set by the escape of what leaves.", "vibrations": "calculated", "notes_on_the_results": {"doubts": ["The layer is crowded, in that its weakest molecule gains 1.6 eV less than a lone one in r²SCAN+rVV10. Any one molecule's loss can relieve that, so a fast loss may only thin the layer."]}}}, "SiO₂": {"form": "a layer of C₆H₆N from aniline, held by N–Si bonds, in place of some of the face's OH (aniline + OH* → C₆H₆N* + H₂O)", "molecules_in_the_cell": 5, "molecules_per_nm2": 3.4, "height_Å": 3.9, "bonds_to_the_face": {"N–Si": {"mean_Å": 1.7}}, "hydrogen_bonds": {"the face's O–H to its N": {"for_each_molecule": 0.2, "mean_Å": 1.78}, "its N–H to the face's O": {"for_each_molecule": 0.2, "mean_Å": 2.17}}, "share_of_the_face_hidden_from_above": 0.81, "widest_opening_from_above_Å": 3.2, "widest_opening_with_one_missing_Å": 4.3, "energy_of_adding_the_first_eV": {"r²SCAN+rVV10": 0.11, "rev-vdW-DF2": 0.12, "optB88-vdW": -0.07, "HSE06-D3(BJ)": -0.05, "ωB97M-V": 0.0, "spread": "0.19 eV (173%)"}, "notes_on_the_results": {"doubts": ["By r²SCAN+rVV10 this form wouldn't be taken up in 100 s at 100 Pa and then stay for a second, between 100 and 300 °C, so the layer may not form.", "At 200 °C, with the inhibitor at 100 Pa and what it gives off at 0.1 Pa, this layer's free energy is about 0.4 eV a cell above that of a layer of 1 molecule, by r²SCAN+rVV10 and a lone molecule's thermal terms. So it would fill only with more of the inhibitor, or less of that gas."]}}}, "precursor_on_a_full_layer": {"W(110)": {"cell": "1.48 nm², with 136 atoms in the slab and its layer, 2×2 k-points and a cutoff of 510 eV", "whole_molecule": {"held_by": "bonding of its Hf to an inhibitor's N", "shortest_distances_Å": {"its Hf to an inhibitor's N": 2.07}, "height_of_its_Hf_above_the_undisturbed_layer's_highest_heavy_atom_Å": 0.2, "bader_charge_of_the_bound_molecule_e": -0.18, "binding_energy_eV": {"r²SCAN+rVV10": -1.05, "rev-vdW-DF2": -0.75, "optB88-vdW": -1.04, "spread": "0.30 eV (29%)"}, "vibrations": "estimated", "desorption": {"log10_prefactor_per_second_at_250_C": 18.8, "log10_rate_constant_per_second": {"r²SCAN+rVV10": [7.1, 9.4, 10.9], "rev-vdW-DF2": [10.6, 12.2, "at once"], "optB88-vdW": [7.2, 9.4, 10.9], "spread": [3.5, 2.8, null]}}}, "other_reactions": [{"equation": "HfI₄ → HfI₃* + I*", "doubts": ["Its way in between the inhibitors wasn't followed all the way from the gas, and may have a higher point."], "r²SCAN+rVV10": {"reaction_energy_eV": -1.71}, "notes_on_the_results": {"doubts": ["At 250 °C its product mostly falls back."]}}]}, "SiO₂": "It wasn't calculated, since this layer isn't shown to stay at any of these temperatures, by any of the methods."}, "precursor_on_a_layer_with_one_molecule_missing": {"W(110)": {"cell": "1.48 nm², with 123 atoms in the slab and its layer, 2×2 k-points and a cutoff of 510 eV", "not_searched": ["No further reaction was searched, since in the learned potential the precursor reacts freely with the face itself."], "whole_molecule": {"held_by": "bonding of its Hf to the face's W, bonding of its I to the face's W and hydrogen bonding of its I to an inhibitor's H", "shortest_distances_Å": {"its I to the face's W": 2.78, "its Hf to the face's W": 2.77}, "height_of_its_Hf_above_the_undisturbed_layer's_highest_heavy_atom_Å": 0.2, "bader_charge_of_the_bound_molecule_e": -0.51, "binding_energy_eV": {"r²SCAN+rVV10": -2.75, "rev-vdW-DF2": -2.34, "optB88-vdW": -2.25, "spread": "0.50 eV (18%)"}, "vibrations": "estimated", "desorption": {"log10_prefactor_per_second_at_250_C": 18.8, "log10_rate_constant_per_second": {"r²SCAN+rVV10": [-13.2, -7.1, -2.9], "rev-vdW-DF2": [-8.3, -3.1, 0.4], "optB88-vdW": [-7.2, -2.2, 1.1], "spread": [6.0, 4.9, 4.0]}}}, "fastest_reaction_by_r²SCAN+rVV10_at_250_C": {"equation": "HfI₄ → HfI₃* + I*", "doubts": ["Some of these results are doubtful; see the notes after them."], "sort": "scission of its Hf–I bond", "lengths_at_its_top_Å": {"Hf–I, parting": 4.65}, "reaction_energy_eV": {"r²SCAN+rVV10": -3.55, "rev-vdW-DF2": -3.05, "optB88-vdW": -2.88, "spread": "0.67 eV (19%)"}, "vibrations": "from the clean face and estimated", "log10_prefactor_per_second_at_250_C": 13.1, "notes_on_the_results": {"doubts": ["Other bonds changed too, or an inhibitor was pushed up, and the energies include that."]}}, "other_reactions": [{"equation": "HfI₄ → its products* (Hf–I parted)", "doubts": ["Some of these results are doubtful; see the notes after them."], "r²SCAN+rVV10": {"reaction_energy_eV": -1.75}, "notes_on_the_results": {"doubts": ["No barrier was found.", "At 250 °C its product mostly falls back.", "That nothing hinders its way from the gas is the learned potential's finding alone."]}}]}, "SiO₂": "It wasn't calculated, since this layer isn't shown to stay at any of these temperatures, by any of the methods."}, "comparison": {"about": "These are calculated steps on ideal slabs, and no forecast of whether or where a film grows, even where the methods agree. A rule that we built on such steps called 22 of 50 published cases of selective deposition rightly (44%), where always saying “no selectivity” gets 25. What follows comes from the same states as the rates above. The precursor's uptake is how often an empty site gains it for at least a second. Where the bound molecule stays that long, every collision is assumed to count, less any that a calculated saddle before that state turns back. Otherwise it's the collisions times the chance of its likeliest reaction that leaves its central atom there. It has a range where a product can fall back or carry that atom off, or where the whole molecule, if it ignored its neighbours, would fill most sites but leaves within a second, as the further step that uses that state up takes a second or no time. Where r²SCAN+rVV10 has a by-product leave within that second, its calculated exit is the further step, and gives no range. By our own criterion the inhibitor stays where a lone molecule takes the layer's form within 100 s at 100 Pa, and then can't return to the gas within a second. A form that loses an H to a metal, or an acidic one to a bare metallic nitride's N or a metal's adsorbed O (whose hop to the metal is assumed), stays instead unless it's over 0.2 eV uphill in free energy, with that H adsorbed or gone as H₂ at 0.1 Pa, and always where we lack the H's energy. The layer is then taken to be complete, unless heat removes one of its molecules, or takes one over the top of a scission on a metal (other than a β hydrogen's), within a second, which may only thin it, and the precursor then has no rate. Nor has it where a form that wouldn't last crosses such a top, or loses one of two fragments other than H, sooner than it returns to the gas. Otherwise, where no form stays the surface is taken to be clean, though a few molecules may still break there, and where only another form does, whose layer wasn't calculated, the precursor has no rate. A layer is full by our own cut-off on what a further molecule gains, and a missing molecule's site is as it was before the inhibitor came. Further bonds, cross-links and reactions of a molecule's leftover ligands are left out, and only a few sorts of loss were searched. A form that has given off a by-product is assumed not to return, though on a hydroxylated oxide it might, by taking a neighbouring OH's proton.", "the_inhibitor's_fate": {"W(110)": {"note": "These leave out its decomposition, which has no calculated rate.", "r²SCAN+rVV10": ["stays unless it decomposes", "stays unless it decomposes", "stays unless it decomposes"], "rev-vdW-DF2": ["stays unless it decomposes", "stays unless it decomposes", "stays unless it decomposes"], "optB88-vdW": ["stays unless it decomposes", "stays unless it decomposes", "stays unless it decomposes"]}, "SiO₂": {"r²SCAN+rVV10": ["reacts too slowly to stay", "reacts too slowly to stay", "reacts too slowly to stay"], "rev-vdW-DF2": ["reacts too slowly to stay", "reacts too slowly to stay", "reacts too slowly to stay"], "optB88-vdW": ["reacts too slowly to stay", "reacts too slowly to stay", "reacts too slowly to stay"], "HSE06-D3(BJ)": ["reacts too slowly to stay", "reacts too slowly to stay", "reacts too slowly to stay"], "ωB97M-V": ["reacts too slowly to stay", "reacts too slowly to stay", "reacts too slowly to stay"]}}, "log10_of_the_precursor's_uptake_on_W(110)_over_that_on_SiO₂": {"without the inhibitor": {"r²SCAN+rVV10": [0.0, 0.0, 0.0], "rev-vdW-DF2": [0.0, 0.0, 0.2], "optB88-vdW": [0.0, 0.0, 0.0], "spread": [0.0, 0.0, 0.2]}}, "at_250_C": {"the inhibitor": "By r²SCAN+rVV10, on W(110) the inhibitor stays unless it decomposes, and on SiO₂ it reacts too slowly to stay. On W(110) no rate is given for the layer's loss by heat. On SiO₂ the inhibitor would react in about 10^4.9 s, so a longer dose or a slightly lower barrier would leave some of it. On SiO₂ the inhibitor's own barrier is rough, as its top is no saddle.", "without the inhibitor": "By r²SCAN+rVV10, on W(110) the precursor binds by 5.5 eV and stays, and is assumed to be taken up at every collision, which is an upper limit, as any barrier on its way in is left out. On SiO₂ the precursor is taken up by reacting (O–H* + HfI₄ → O–HfI₃* + HI), at about 10^4 s⁻¹. Its calculated uptake is within tenfold on the two by all 3 methods. It's over 1 s⁻¹ on both by all 3 methods."}}, "run_times": {"about": "Measured hours of all the calculations that this pair draws on, most of which other records share. A card is a GPU.", "programs": ["dft", "dft", "PET-MAD-S 1.6.0", "simple-dftd3 1.7"], "r²SCAN+rVV10": {"core_hours": 792.61}, "rev-vdW-DF2": {"core_hours": 131.19}, "optB88-vdW": {"core_hours": 165.56}, "HSE06-D3(BJ)": {"core_hours": 3.49, "card_hours": 0.12}, "ωB97M-V": {"core_hours": 13.44, "card_hours": 0.21}, "searches, and other runs": {"core_hours": 379.44, "card_hours": 0.22}}}